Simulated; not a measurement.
{"formula": "BaNiO3", "space_group": "P6_3/mmc", "property": "self-trapping of a carrier as a small polaron", "of": {"carrier": "hole"}, "method": {"name": "r²SCAN supercell at one k-point, searched from several distortions in PBEsol, with the carrier's self-interaction avoided by taking its energy from an orbital of the distorted, neutral cell and its forces from a run with a twentieth of it, and corrected for the cell's size", "program": "VASP 6.6.1, with our DFT code for the permittivities, and pydefect 0.10.1 for the correction", "known_error": "In 34 cases in oxides and halides, of which only three were free holes, it agreed with measurement on whether a carrier traps itself."}, "notes": ["The supercell has 60 atoms, and its images lie 9.6 Å apart. In that cell, at one mean-value k-point, away from Γ, VASP relaxed five starting distortions with PBEsol, and then with r²SCAN the two lowest that stayed localised. In r²SCAN, at that k-point, the undistorted cell's highest filled orbital is 51% on O and 44% on Ni, counting only what lies within spheres about the atoms. The hole's level is the energy of the highest filled orbital of the distorted, neutral cell.", "The remaining notes are on the crystal's structure and ground state.", "The gap in r²SCAN is typically 20 to 30% too narrow, by our tests."], "caution": "Some of these results are doubtful; see the notes after them.", "values": {"trapping_energy_eV": null}, "structure": {"cell": {"a": 5.65, "c": 4.779}, "sites": [["Ba", "2c", "1/3", "2/3", 0.25], ["Ni", "2a", 0, 0, 0], ["O", "6h", 0.8533, 0.7066, 0.25]], "relaxed_in": "r²SCAN", "starting_structure": "a measured one from the Crystallography Open Database"}, "ground_state": {"method": "r²SCAN", "program": "our DFT code", "energy_above_hull_meV_per_atom": 0, "magnetic_order": "none"}, "notes_on_the_results": {"notes": ["The numbers below aren't settled, and the hole may not be trapped at all, since it is spread over many atoms, and bound only by the correction for the cell's size.", "The hole traps itself, and gains 0.25 eV over a free one at the valence-band top. Its level lies 0.76 eV above that edge, and the distortion costs 0.51 eV of that. In this small cell the hole is on the verge of spreading out, so these numbers are for the lowest-energy structure in which it stayed localised. The true polaron may be a little wider, with a slightly different energy, and its level's depth is less certain than usual.", "14% of its orbital is on one Ni, with 31% in all on three more Ni and 13% in all on two O, up to 4.8 Å away. The first Ni's 6 bonds to O, of 1.87 Å, shorten by between 0.00 and 0.05 Å.", "These energies already include pydefect's correction for the cell's small size, mostly for the ions' polarisation beyond it. It lowers the hole's energy by 0.35 eV and deepens its level by 0.66 eV, but those parts depend on the supercell, and only the totals belong to the crystal. The correction uses a high-frequency permittivity of 4.4 to 7.8 by axis, and a static permittivity of 12 to 103 by axis.", "Other starting structures left the hole on and around one Ni (one with 6 O neighbours) but with another distortion, 0.06 eV higher (too little to tell which is truly lower). The ions of Ni are kept low-spin, and the method hasn't been tested on them.", "Hopping barrier: 0.00 eV, too small to resolve, since the hole's energy is about as low at a hop's midpoint as at its ends. The hop that was calculated, between equivalent sites, moves the hole 2.39 Å, counted between the atoms that hold most of it. Tunnelling is left out. In our tests on holes in halides this method's barriers were on average 0.1 eV below measured ones, and at worst 0.3 below, and their order was no guide to the measured order."]}, "run_times": {"this_property": ["Our DFT code, r²SCAN single point (10 atoms, 80 k-points): 6 s on 4 vCPUs (AMD EPYC).", "Our DFT code, r²SCAN DFPT Γ-point phonons, permittivity and Born charges with their ground state (10 atoms, 150 k-points, further k-points of its own for the field's response): 18 s on 16 vCPUs (AMD EPYC).", "Our DFT code, r²SCAN DFPT Γ-point phonons with their ground state (10 atoms, 576 k-points): 37 s on 16 vCPUs (AMD EPYC).", "pydefect, finite-size charge corrections, 11 runs: 3 to 4 s each on 4 vCPUs (AMD EPYC), summing to 40 s."]}}